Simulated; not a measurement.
{"film": "amorphous In–Ga–Zn oxide (In:Ga:Zn = 1:3:2)", "defect": "one added H", "method": "Plane-wave PAW DFT in VASP 6.6.1, with the potentials In_d, Ga_d_GW, Zn, O and H, at 450 eV, in a periodic amorphous cell of about 72 metal atoms, made self-consistent at the one k-point (¼, ¼, ¼). Each run begins with a rough one in PBEsol, which in a charged cell gives a BRMIX warning, as it starts from neutral atoms. Every run is a single point at a structure that r²SCAN relaxed in our DFT code, in a cell that a learned potential had quenched. A defect's structure is a minimum from a search about one site. It needn't be the lowest there, nor its charge the stable one. The cell has one defect for about 100 O, and a uniform background cancels any charge. Its O are matched to the perfect film's by the least movement, which also names any vacant site, and a distance from the defect is from the nearest of that site and its H. The O K edge is the absorption of X-rays by one O's 1s electron, in the dipole approximation, as the mean of three polarisations. The cell is made self-consistent, without spin, with a whole 1s electron or half of one taken from that O and from the cell, in the meta-GGA r²SCAN or LAK. With that density held, the empty levels are found at four special k-points. A line's energy is its level, plus the cost in total energy of the whole hole in the same functional, plus one constant for each method, which puts crystalline ZnO's highest peak at 537.6 eV, the median of seven published spectra, which span 1.1 eV. Lines are Gaussians, 1 eV wide at half height, and there are no vibrations or excitations of a second electron. Everything is for 528 to 548 eV. The edge is where the cross-section first reaches 0.25 Mb, the mean energy is weighted by it, and a peak is a maximum that stands out by 3% of the highest. An initial-state shift is the depth of r²SCAN's 1s level with no hole, less the mean in the perfect cell. For that, the levels of the half of the atoms that lie furthest from the defect are aligned with the perfect cell's. The O is the hydroxyl's, or at a vacancy the one within 4 Å whose level the vacancy changes most, up or down. It's compared with the O at the same site of the perfect film. A film's spectrum would be the mean over all its O. The initial-state shifts aren't corrected for the charged defect's periodic images or background. In, Ga and Zn count as bonded to O within 2.65, 2.35 and 2.5 Å, and to H within 2.45, 2.2 and 2.25, and H to O within 1.3.", "film's_making": "The film is modelled by 8 cubic, periodic and stoichiometric cells of 168 atoms, with no surface and no hydrogen of their own. A learned potential cooled each from a melt, at 10 K/ps from 1,900 to 700 K, at no pressure. r²SCAN relaxed the cells to zero pressure, though a cube keeps a shear stress of about 1 GPa, and aged them: it put a vacancy (neutral, and +2) or a proton at each O, or a hydride beside each metal atom, relaxed, undid that and relaxed again, and kept any form that was over 0.04 eV lower with no O–O or metal–metal bond. A wider search can still find lower ones. A sputtered or ALD film isn't made so, and its structure may differ.", "known_errors": "At three sites in r²SCAN with a whole hole, a 3×3×3 mesh in place of the four k-points changed the cross-section by 1% on average, and moved the edge and peaks by at most 0.1 eV, though a faint peak can come or go. No larger cell was tried, and no second code has repeated a spectrum.", "lab_check": "Six measured peaks of crystalline β-Ga₂O₃, In₂O₃ and Mg(OH)₂ were compared with our nearest ones. On the scale that we had fixed beforehand, from the highest peaks of ZnO and MgO, r²SCAN's with a whole hole were 1.0 eV off on average, or 30% of the peaks' spacing, which misses our bar of 15%. That matched different peaks of MgO, so after seeing the spectra we set the scale here on ZnO alone. On it the miss is 0.5 eV (15%) with a whole hole in either functional, which is no fresh test. Half a hole does as well on the oxides, but gives no separate first peak in the hydroxide. The heights weren't checked, and we found no measured spectrum of a film like these or of a defect.", "series": "O K edges: added H atoms in amorphous In–Ga–Zn oxide (In:Ga:Zn = 1:3:2)", "cell": {"name": "cell 1, site 145", "atoms_with_no_defect": "In12 Ga36 Zn24 O96", "side_Å": 12.82, "film's_density_g/cm³": 5.48}, "charge": "+1", "hydrogen_is": "a hydroxyl", "atoms_within_4_Å_of_the_defect_or_described_below,_by_their_numbers_in_this_cell,_xyz_in_Å": "H 168: 0.00 0.00 0.00; O 150: 0.86 0.38 -0.29; O 86: -1.43 -1.04 0.69; Zn 61: 2.20 0.31 1.16; In 7: 1.46 -0.16 -2.23; O 105: -2.24 1.11 -1.07; Zn 56: -0.57 -1.49 2.30; O 130: 1.20 -0.56 2.64; Ga 43: -1.78 -2.34 -0.53; Zn 58: -2.96 0.32 0.55; O 126: 0.68 -3.04 0.56; O 79: -0.47 0.20 -3.13; Ga 12: -1.34 2.72 -0.97; Ga 19: -2.20 -0.06 -2.52; O 142: 0.18 3.36 -0.12; O 145: -0.60 -2.79 -1.92; In 6: 2.02 2.73 -0.76; O 111: 2.24 -2.02 -1.90; Ga 39: 1.03 -3.20 -1.23; O 75: 1.51 1.98 -2.66; O 76: 3.33 -1.29 0.90; O 123: 2.89 2.08 1.01; O 134: -2.94 -1.59 -1.77; O 106: -2.95 1.31 2.19; In 3: 2.18 -2.59 2.04", "O": "atom 150", "is": "a hydroxyl's O", "neighbours_(and_how_many_O_each_metal_has)": "Zn at 1.97 Å (4 O), In at 2.11 Å (6 O); H at 0.984 Å", "from_the_defect_Å": 0.98, "in_the_perfect_film": "Zn at 1.89 Å (4 O), In at 2.03 Å (6 O), In at 2.18 Å (5 O)", "moved_from_there_Å": 0.38, "initial-state_shift_in_r²SCAN_eV": 0.5, "of_which_the_change_from_the_perfect_film_eV": 1.46, "absorption_in_the_perfect_film": {"cross-section_in_Mb_at_every_0.5_eV_from_528_eV": {"r²SCAN, whole hole": "0.00 0.00 0.00 0.00 0.02 0.07 0.17 0.31 0.56 0.83 0.85 0.78 0.70 0.68 0.76 0.74 0.63 0.58 0.60 0.58 0.56 0.65 0.77 0.79 0.72 0.57 0.48 0.45 0.44 0.41 0.33 0.29 0.28 0.28 0.29 0.30 0.33 0.35 0.36 0.37 0.37", "r²SCAN, half a hole": "0.00 0.00 0.00 0.02 0.05 0.12 0.20 0.31 0.54 0.83 0.93 0.85 0.71 0.73 0.85 0.81 0.72 0.75 0.73 0.63 0.65 0.79 0.91 0.96 0.90 0.78 0.67 0.61 0.57 0.48 0.41 0.37 0.35 0.34 0.35 0.37 0.39 0.40 0.41 0.41 0.38", "LAK, whole hole": "0.00 0.00 0.00 0.01 0.02 0.08 0.18 0.33 0.58 0.82 0.83 0.77 0.70 0.69 0.77 0.72 0.60 0.56 0.58 0.56 0.54 0.61 0.71 0.73 0.67 0.55 0.48 0.45 0.44 0.39 0.32 0.29 0.28 0.28 0.29 0.30 0.33 0.35 0.35 0.37 0.36"}, "peaks_in_eV_(and_Mb)": {"r²SCAN, whole hole": "532.7 (0.87), 535.2 (0.78), 539.3 (0.80)", "r²SCAN, half a hole": "533.0 (0.93), 535.1 (0.86), 536.7 (0.76), 539.4 (0.96), 547.1 (0.41)", "LAK, whole hole": "532.7 (0.85), 535.1 (0.77), 539.3 (0.74)"}, "edge_eV": {"r²SCAN, whole hole": 531.31, "r²SCAN, half a hole": 531.29, "LAK, whole hole": 531.27}, "mean_energy_eV": {"r²SCAN, whole hole": 538.29, "r²SCAN, half a hole": 538.48, "LAK, whole hole": 538.25}}, "absorption_with_the_defect": {"cross-section_in_Mb_at_every_0.5_eV_from_528_eV": {"r²SCAN, whole hole": "0.00 0.00 0.00 0.00 0.00 0.00 0.00 0.00 0.01 0.03 0.10 0.23 0.42 0.63 0.72 0.76 0.77 0.81 0.96 1.13 1.34 1.61 1.53 1.09 0.85 0.82 0.76 0.60 0.44 0.34 0.30 0.28 0.26 0.28 0.28 0.25 0.25 0.25 0.25 0.24 0.26", "r²SCAN, half a hole": "0.00 0.00 0.00 0.00 0.00 0.00 0.00 0.01 0.02 0.06 0.13 0.22 0.39 0.58 0.62 0.55 0.48 0.54 0.68 0.74 0.79 1.00 1.36 1.55 1.64 1.72 1.50 1.07 0.73 0.56 0.46 0.39 0.39 0.37 0.34 0.32 0.32 0.31 0.29 0.30 0.31", "LAK, whole hole": "0.00 0.00 0.00 0.00 0.00 0.00 0.00 0.00 0.01 0.03 0.09 0.21 0.40 0.62 0.76 0.81 0.80 0.83 0.97 1.12 1.31 1.55 1.48 1.05 0.79 0.75 0.73 0.61 0.46 0.35 0.30 0.28 0.26 0.27 0.28 0.26 0.24 0.25 0.25 0.24 0.26"}, "peaks_in_eV_(and_Mb)": {"r²SCAN, whole hole": "538.7 (1.65)", "r²SCAN, half a hole": "534.8 (0.63), 540.4 (1.72)", "LAK, whole hole": "538.7 (1.58)"}, "edge_eV": {"r²SCAN, whole hole": 533.56, "r²SCAN, half a hole": 533.61, "LAK, whole hole": 533.63}, "mean_energy_eV": {"r²SCAN, whole hole": 539.16, "r²SCAN, half a hole": 539.94, "LAK, whole hole": 539.15}}, "change_from_the_perfect_film_eV": {"edge": {"r²SCAN, whole hole": 2.25, "r²SCAN, half a hole": 2.32, "LAK, whole hole": 2.36}, "mean energy": {"r²SCAN, whole hole": 0.87, "r²SCAN, half a hole": 1.46, "LAK, whole hole": 0.89}}, "run_times": ["r²SCAN ground state, with core levels and field gradients, in VASP, 2 runs (168 to 169 atoms): 527 to 764 s each on 16 vCPUs (AMD EPYC).", "r²SCAN single point with a core hole, and its absorption at that density, in VASP, 2 runs (168 to 169 atoms): 1,767 to 1,965 s each on 16 vCPUs (AMD EPYC, Intel Xeon).", "r²SCAN single point with half a core hole, and its absorption at that density, in VASP, 2 runs (168 to 169 atoms): 2,168 to 2,268 s each on 16 vCPUs (AMD EPYC, Intel Xeon).", "LAK single point with a core hole, and its absorption at that density, in VASP, 2 runs (168 to 169 atoms): 1,921 to 2,714 s each on 16 vCPUs (AMD EPYC, Intel Xeon).", "LAK ground state, with core levels and field gradients, in VASP, 2 runs (168 to 169 atoms): 886 to 1,201 s each on 16 vCPUs (AMD EPYC)."]}